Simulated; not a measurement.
{"formula": "YAl3N4", "space_group": "Cm", "property": "a dopant's or impurity's charge states, levels and formation energy", "of": {"defect": "Cr on Y's site"}, "series": ["Guests on Y's site in YAl3N4 (Cm)", "Cr on Y's site in different crystals"], "results": {"r²SCAN": {"method": {"name": "r²SCAN supercell at one k-point, searched from several starting structures in PBEsol, corrected for its size, and set against HSE06's band edges, with the energies of the states that are stable or nearly so from a larger supercell of 144 atoms", "program": "VASP 6.6.1 for the supercells and the alignment of the band edges, and our DFT code for the host's permittivities, gap in HSE06 and competing phases, with our own scripts for the search, the relaxations and the size correction", "known_error": "As it's run here, against 45 measured levels of 3d metals on a site (19 in Si or Ge), this method was 0.21 eV off on average, or 17% of the gap (101% at worst), and mostly too high, where guessing mid-gap is 24% off. Any that it didn't find in the gap (8) count as at its edge. That missed our pass mark, since it often mistook the change from one guest to another. As it's run here, 30 levels of 3d metals were 0.19 eV from measured ones on average, or 22% of their mean depth, and mostly too high. Any that it didn't find in the gap (1) count as at its edge. The tests of the method as it's run here weren't blind: the calculation, and our rules for which values count, were refined after results on those cases had been seen, though nothing was fitted to them. With earlier builds and no larger supercell, a blind test passed our mark on 28 levels of Ti to Cu, nearly all in tetrahedral semiconductors, whose depths were 0.18 eV from measured ones on average (21% of the mean depth), though both in gaps of over 3.5 eV were 0.8 eV too high. Formation energies were checked only for 8 interstitial 3d metals in Si, and were 0.43 eV (16%) from measured ones on average, and mostly too low.", "formation_energies": "They are VASP's, all lowered by 0.04 eV, which is our DFT code's difference from it on single points at a charge of +1, each with its own elements. That is because VASP's PAW files here are lighter."}, "values": {"host_band_gap_in_HSE06_eV": 3.71, "stable_charges": [3, 2, 1, 0, -1], "transition_levels": [{"charges": "+3/+2", "above_valence_band_eV": 0.2, "below_conduction_band_eV": 3.51}, {"charges": "+2/+1", "above_valence_band_eV": 1.02, "below_conduction_band_eV": 2.69}, {"charges": "+1/0", "above_valence_band_eV": 2.56, "below_conduction_band_eV": 1.15}, {"charges": "0/-1", "above_valence_band_eV": 3.4, "below_conduction_band_eV": 0.31}], "formation_energy_with_fermi_level_at_valence_band_top_eV": {"+3": -4.52, "+2": -4.32, "+1": -3.29, "0": -0.74, "-1": 2.67, "-2": 7.02}, "formation_energy_with_fermi_level_in_mid_gap_eV": -1.44, "growth_for_these_energies": {"favours_the_defect": "most", "chemical_potentials_from_elements_at_0_K_eV": {"Cr": 0.0, "Y": -2.17}, "in_equilibrium_with": ["the phases into which the crystal would decompose, in its place", "solid CrN from the Materials Project", "solid YN from the Materials Project"]}, "unpaired_electrons": {"+3": 0, "+2": 1, "+1": 2, "0": 3, "-1": 4}, "capture_of_a_carrier": {"charge_before": 0, "captures": "hole", "zero_phonon_line_eV": 2.56, "relaxation_energy_eV": 0.7, "mean_phonon_energy_meV": 79, "huang_rhys_factor": 8.9, "classical_barrier_to_nonradiative_capture_eV": 1.22, "emission_peak_if_radiative_eV": 1.85, "emission_width_at_300_K_eV": 0.58}}, "bader_charges": {"method": "Bader's partition of r²SCAN's density in our DFT code, on VASP's structures and spins, in units of e. They are usually much smaller than formal charges.", "by_the_cell's_charge": {"+3": {"guest": 1.86, "atom_that_it_replaces": 1.93, "nearest_neighbours": [{"element": "N", "count": 4, "mean_charge": -1.77, "in_the_perfect_crystal": -2.27}]}, "+2": {"guest": 1.79, "atom_that_it_replaces": 1.93, "nearest_neighbours": [{"element": "N", "count": 4, "mean_charge": -1.91, "in_the_perfect_crystal": -2.27}]}, "+1": {"guest": 1.7, "atom_that_it_replaces": 1.93, "nearest_neighbours": [{"element": "N", "count": 4, "mean_charge": -2.05, "in_the_perfect_crystal": -2.27}]}, "0": {"guest": 1.54, "atom_that_it_replaces": 1.93, "nearest_neighbours": [{"element": "N", "count": 4, "mean_charge": -2.18, "in_the_perfect_crystal": -2.27}]}, "−1": {"guest": 1.25, "atom_that_it_replaces": 1.93, "nearest_neighbours": [{"element": "N", "count": 4, "mean_charge": -2.27, "in_the_perfect_crystal": -2.27}]}}}, "second_code": {"method": "Our DFT code repeated the stable states in r²SCAN as single points on VASP's structures and spins, with its own PAW files and its own energies of the elements. It then searched each for a lower electronic state, with the spin free and the atoms held. The structures, the band edges, any change in a larger supercell and any hydrogen-like estimate are taken from the first calculation, so those aren't checked.", "levels_above_valence_band": {"(+3/+2)": {"VASP_eV": 0.2, "dft_eV": 0.23, "difference_as_percent_of_the_gap": 0.9}, "(+2/+1)": {"VASP_eV": 1.02, "dft_eV": 1.05, "difference_as_percent_of_the_gap": 0.7}, "(+1/0)": {"VASP_eV": 2.56, "dft_eV": 2.58, "difference_as_percent_of_the_gap": 0.6}, "(0/−1)": {"VASP_eV": 3.4, "dft_eV": 3.42, "difference_as_percent_of_the_gap": 0.3}}, "formation_energy_from_the_elements_in_mid_gap": {"VASP_eV": 0.78, "dft_eV": 0.74, "difference_as_percent": -5.5}, "search_by_charge": {"+3": "It found no state more than 0.05 eV lower.", "+2": "It found no state more than 0.05 eV lower.", "+1": "It found no state more than 0.05 eV lower.", "0": "It found no state more than 0.05 eV lower.", "−1": "It found no state more than 0.05 eV lower."}}, "g0w0": {"method": "Our DFT code ran G₀W₀ from r²SCAN, without spin–orbit coupling, on the host's own cell, with a k-mesh of 4×3×4, and on the defect's closed shells, with the supercell's 72 sites and one k-point. A closed shell's quasiparticle gives the level with the atoms held, and our own code corrects that for the cell's size, taking its charge as a point. VASP's energy of the relaxation that follows is added where an electron leaves, and subtracted where one arrives. A level that takes several electrons at once is the mean of its steps. These levels weren't converged in the cell's size or checked against measurements, and a d or f level can depend strongly on the functional from which G₀W₀ starts.", "host's_gap_eV": 4.09, "levels": {"(+3/+2)": {"r²SCAN's_level_as_percent_of_HSE06's_gap": 5, "G₀W₀'s_level_above_its_valence_band_eV": 0.19, "as_percent_of_its_gap": 5, "steps": [{"from_charge": 3, "to_charge": 2, "G₀W₀'s_level_with_the_atoms_held_eV": 0.73, "r²SCAN's_relaxation_energy_eV": 0.54}]}}}}, "HSE06": {"method": {"name": "HSE06 supercell at one k-point, with the atoms relaxed from where r²SCAN left them after a search in PBEsol, and corrected for its size, with r²SCAN's changes of energy in a larger supercell of 144 atoms", "program": "Our DFT code, after the semilocal runs in VASP 6.6.1, with our own scripts for the search, the relaxations and the size correction", "known_error": "As it's run here, against 45 measured levels of 3d metals on a site (19 in Si or Ge), this method was 0.18 eV off on average, or 16% of the gap (101% at worst), where guessing mid-gap is 24% off. Any that it didn't find in the gap (7) count as at its edge. That missed our pass mark, since it often mistook the change from one guest to another. As it's run here, 30 levels of 3d metals were 0.18 eV from measured ones on average, or 21% of their mean depth. Any that it didn't find in the gap (5) count as at its edge. The tests of the method as it's run here weren't blind: the calculation, and our rules for which values count, were refined after results on those cases had been seen, though nothing was fitted to them."}, "values": {"host_band_gap_eV": 3.73, "stable_charges": [2, 1, 0, -1], "transition_levels": [{"charges": "+2/+1", "above_valence_band_eV": 0.58, "below_conduction_band_eV": 3.15}, {"charges": "+1/0", "above_valence_band_eV": 2.2, "below_conduction_band_eV": 1.53}, {"charges": "0/-1", "above_valence_band_eV": 3.19, "below_conduction_band_eV": 0.54}], "capture_of_a_carrier": {"charge_before": 0, "captures": "hole", "zero_phonon_line_eV": 2.2, "relaxation_energy_eV": 0.81, "mean_phonon_energy_meV": 81, "huang_rhys_factor": 10.1, "classical_barrier_to_nonradiative_capture_eV": 0.59, "emission_peak_if_radiative_eV": 1.39, "emission_width_at_300_K_eV": 0.63}}}, "DD-RSH-CAM": {"method": {"name": "DD-RSH-CAM supercell at one k-point, with the atoms relaxed from where r²SCAN left them after a search in PBEsol, and corrected for its size, with r²SCAN's changes of energy in a larger supercell of 144 atoms", "program": "Our DFT code, after the semilocal runs in VASP 6.6.1, with our own scripts for the search, the relaxations and the size correction", "known_error": "As it's run here, against 42 measured levels of 3d metals on a site (19 in Si or Ge), this method was 0.23 eV off on average, or 19% of the gap (89% at worst), where guessing mid-gap is 24% off. Any that it didn't find in the gap (7) count as at its edge. That missed our pass mark, since it often mistook the change from one guest to another. It gave no value for 3 more. As it's run here, 27 levels of 3d metals were 0.44 eV from measured ones on average, or 51% of their mean depth. We count that as a miss. Any that it didn't find in the gap (7) count as at its edge. It gave no value for 3 more, which may be the harder ones. The tests of the method as it's run here weren't blind: the calculation, and our rules for which values count, were refined after results on those cases had been seen, though nothing was fitted to them."}, "values": {"host_band_gap_eV": 4.26, "stable_charges": [2, 1, 0, -1], "transition_levels": [{"charges": "+2/+1", "above_valence_band_eV": 0.29, "below_conduction_band_eV": 3.97}, {"charges": "+1/0", "above_valence_band_eV": 2.17, "below_conduction_band_eV": 2.09}, {"charges": "0/-1", "above_valence_band_eV": 3.48, "below_conduction_band_eV": 0.78}], "capture_of_a_carrier": {"charge_before": 0, "captures": "hole", "zero_phonon_line_eV": 2.17, "relaxation_energy_eV": 0.93, "mean_phonon_energy_meV": 80, "huang_rhys_factor": 11.7, "classical_barrier_to_nonradiative_capture_eV": 0.41, "emission_peak_if_radiative_eV": 1.24, "emission_width_at_300_K_eV": 0.67}}}}, "agreement": "The functionals r²SCAN, HSE06 and DD-RSH-CAM agree that this defect can turn positive (a donor level) or negative (an acceptor level), but not on its charges: in r²SCAN it is stable at a charge of +3, +2, +1, 0 and −1; in HSE06 and DD-RSH-CAM at +2, +1, 0 and −1. A level counts here however deep it is, and needn't dope the crystal. Of the levels that can be compared, (+2/+1) differs most: r²SCAN, HSE06 and DD-RSH-CAM put it 27%, 16% and 7% of the way up their gaps, and differ by 20% of the gap. These results aren't independent: the hybrids start from r²SCAN's structures and spins, or from each other's, and try no other charge, and r²SCAN takes HSE06's band edges.", "formation_energy_from_the_elements_in_mid_gap": {"about": "The guest comes from its element at 0 K, and any atom that it replaces returns to its own, so no compound limits their chemical potentials. The Fermi level is in the middle of HSE06's gap, and each method has its own lowest charge there. The elements have r²SCAN's structures and magnetic orders in each method, but for weak moments and moves worth under 0.05 eV, and any change that r²SCAN found in a larger supercell is added in each. Unless it's noted otherwise, the r²SCAN and rev-vdW-DF2 values are VASP's, shifted by our DFT code's difference from it on single points in r²SCAN. The HSE06 value comes from the same code and supercells as its levels, with no dispersion forces. The rev-vdW-DF2 value comes from single points in VASP on r²SCAN's structures and spins, at each charge within 0.5 eV of the lowest in r²SCAN. HSE06's and rev-vdW-DF2's formation energies haven't been checked against measurements. HSE06's value rests on elemental Cr and Y, and a hybrid is poorly suited to a magnetic metal.", "r²SCAN": {"program": "VASP, shifted towards our DFT code", "charge": 1, "energy_eV": 0.74}, "HSE06": {"program": "our DFT code", "charge": 1, "energy_eV": 1.02, "by_charge_with_fermi_level_at_valence_band_top_eV": {"+2": -1.43, "+1": -0.85, "0": 1.35, "−1": 4.54}}, "rev-vdW-DF2": {"program": "VASP, shifted towards our DFT code", "charge": 1, "energy_eV": 0.9}, "agreement": {"on_the_sign": "they agree", "spread_eV": 0.28, "spread_as_percent_of_the_mean_size": 32}}, "explaining_quantities": {"about": "These are for the first supercell, and the charges that came out stable, except those whose energy is only an estimate. Each functional relaxes from the last one's structure, and stops once it's predicted to gain under 8 meV more (16 in r²SCAN, after its first step), so distances may be a few hundredths of an Å off its own minimum, or still the last one's. One k-point can split bonds that should be equal, by as much as 6% for a soft centre in a narrow gap, and so a splitting of that size doesn't show a real distortion. A guest's move off its site may be false too. Orbitals are Kohn–Sham ones at the supercell's one k-point, which misses the band edges, and count from that functional's own valence-band top with no correction for the cell's charge, so they aren't transition levels. The nearest atoms needn't all be bonded.", "host_band_edges_on_r²SCAN's_structure_with_the_mean_potentials_aligned": {"r²SCAN": {"valence_band_top_eV": 0.0, "conduction_band_bottom_eV": 2.99}, "HSE06": {"valence_band_top_eV": -0.67, "conduction_band_bottom_eV": 3.04}}, "host_static_permittivity_in_r²SCAN_principal_values": [9.7, 9.8, 11.6], "r²SCAN": {"moments_and_shares": "within VASP's atomic spheres", "nearest_atoms_of_the_replaced_atom_Å": {"N": [2.13, 2.13, 2.2, 2.21]}, "by_charge": {"+3": {"nearest_atoms_Å": {"N": [1.73, 1.73, 1.79, 1.81]}, "guest_off_its_site_Å": 0.04, "largest_move_of_a_host_atom_Å": 0.41, "the_cell's_moment_μB": 0, "highest_filled_orbital": {"eV": -0.15, "percent_on_the_guest": 0}, "lowest_empty_orbital": {"eV": 0.72, "percent_on_the_guest": 74}}, "+2": {"nearest_atoms_Å": {"N": [1.78, 1.78, 1.86, 1.87]}, "guest_off_its_site_Å": 0.03, "largest_move_of_a_host_atom_Å": 0.36, "the_cell's_moment_μB": 1, "moment_on_the_guest_μB": 1.05, "highest_filled_orbital": {"eV": 0.1, "percent_on_the_guest": 62}, "lowest_empty_orbital": {"eV": 1.03, "percent_on_the_guest": 65}}, "+1": {"no_atom_moved_in_this_functional": true, "nearest_atoms_Å": {"N": [1.83, 1.83, 1.93, 1.94]}, "guest_off_its_site_Å": 0.01, "largest_move_of_a_host_atom_Å": 0.3, "the_cell's_moment_μB": 2, "moment_on_the_guest_μB": 1.81, "highest_filled_orbital": {"eV": 0.71, "percent_on_the_guest": 60}, "lowest_empty_orbital": {"eV": 2.31, "percent_on_the_guest": 67}}, "0": {"nearest_atoms_Å": {"N": [1.92, 1.93, 2.0, 2.0]}, "guest_off_its_site_Å": 0.03, "largest_move_of_a_host_atom_Å": 0.24, "the_cell's_moment_μB": 3, "moment_on_the_guest_μB": 2.48, "highest_filled_orbital": {"eV": 1.88, "percent_on_the_guest": 67}, "lowest_empty_orbital": {"eV": 2.82, "percent_on_the_guest": 62}}, "-1": {"nearest_atoms_Å": {"N": [2.04, 2.04, 2.04, 2.05]}, "guest_off_its_site_Å": 0.1, "largest_move_of_a_host_atom_Å": 0.17, "the_cell's_moment_μB": 4, "moment_on_the_guest_μB": 2.97, "highest_filled_orbital": {"eV": 2.41, "percent_on_the_guest": 63}, "lowest_empty_orbital": {"eV": 3.25, "percent_on_the_guest": 78}}}}, "HSE06": {"moments_and_shares": "Hirshfeld's and Voronoi's, in our DFT code", "nearest_atoms_of_the_replaced_atom_Å": {"N": [2.12, 2.12, 2.19, 2.21]}, "by_charge": {"+2": {"nearest_atoms_Å": {"N": [1.76, 1.76, 1.84, 1.85]}, "guest_off_its_site_Å": 0.04, "largest_move_of_a_host_atom_Å": 0.38, "the_cell's_moment_μB": 1, "moment_on_the_guest_μB": 1.05, "highest_filled_orbital": {"eV": -0.11, "percent_on_the_guest": 1}, "lowest_empty_orbital": {"eV": 2.19, "percent_on_the_guest": 57}}, "+1": {"nearest_atoms_Å": {"N": [1.81, 1.82, 1.92, 1.93]}, "guest_off_its_site_Å": 0.02, "largest_move_of_a_host_atom_Å": 0.3, "the_cell's_moment_μB": 2, "moment_on_the_guest_μB": 1.88, "highest_filled_orbital": {"eV": 0.25, "percent_on_the_guest": 32}, "lowest_empty_orbital": {"eV": 3.45, "percent_on_the_guest": 52}}, "0": {"nearest_atoms_Å": {"N": [1.92, 1.92, 1.99, 2.0]}, "guest_off_its_site_Å": 0.03, "largest_move_of_a_host_atom_Å": 0.23, "the_cell's_moment_μB": 3, "moment_on_the_guest_μB": 2.66, "highest_filled_orbital": {"eV": 1.44, "percent_on_the_guest": 47}, "lowest_empty_orbital": {"eV": 3.87, "percent_on_the_guest": 50}}, "-1": {"nearest_atoms_Å": {"N": [2.05, 2.05, 2.06, 2.06]}, "guest_off_its_site_Å": 0.09, "largest_move_of_a_host_atom_Å": 0.14, "the_cell's_moment_μB": 4, "moment_on_the_guest_μB": 3.34, "highest_filled_orbital": {"eV": 2.23, "percent_on_the_guest": 52}, "lowest_empty_orbital": {"eV": 4.59, "percent_on_the_guest": 17}}}}, "DD-RSH-CAM": {"moments_and_shares": "Hirshfeld's and Voronoi's, in our DFT code", "nearest_atoms_of_the_replaced_atom_Å": {"N": [2.12, 2.12, 2.19, 2.21]}, "by_charge": {"+2": {"nearest_atoms_Å": {"N": [1.75, 1.75, 1.83, 1.84]}, "guest_off_its_site_Å": 0.03, "largest_move_of_a_host_atom_Å": 0.38, "the_cell's_moment_μB": 1, "moment_on_the_guest_μB": 1.25, "highest_filled_orbital": {"eV": -0.11, "percent_on_the_guest": 0}, "lowest_empty_orbital": {"eV": 2.97, "percent_on_the_guest": 56}}, "+1": {"nearest_atoms_Å": {"N": [1.81, 1.81, 1.92, 1.92]}, "guest_off_its_site_Å": 0.02, "largest_move_of_a_host_atom_Å": 0.3, "the_cell's_moment_μB": 2, "moment_on_the_guest_μB": 2.0, "highest_filled_orbital": {"eV": -0.05, "percent_on_the_guest": 2}, "lowest_empty_orbital": {"eV": 4.31, "percent_on_the_guest": 51}}, "0": {"nearest_atoms_Å": {"N": [1.93, 1.93, 2.0, 2.02]}, "guest_off_its_site_Å": 0.02, "largest_move_of_a_host_atom_Å": 0.21, "the_cell's_moment_μB": 3, "moment_on_the_guest_μB": 2.75, "highest_filled_orbital": {"eV": 0.74, "percent_on_the_guest": 30}, "lowest_empty_orbital": {"eV": 4.82, "percent_on_the_guest": 48}}, "-1": {"nearest_atoms_Å": {"N": [2.06, 2.07, 2.07, 2.07]}, "guest_off_its_site_Å": 0.09, "largest_move_of_a_host_atom_Å": 0.12, "the_cell's_moment_μB": 4, "moment_on_the_guest_μB": 3.48, "highest_filled_orbital": {"eV": 1.83, "percent_on_the_guest": 44}, "lowest_empty_orbital": {"eV": 5.23, "percent_on_the_guest": 1}}}}}, "structure": {"host": {"relaxed_in": "r²SCAN", "relaxed_by": "our DFT code", "cell": {"a": 11.845, "b": 3.271, "c": 5.736, "beta": 118.34}, "sites": [["Y", "2a", 0, 0, 0], ["Al", "2a", 0.2359, 0, 0.8852], ["Al", "2a", 0.4979, 0, 0.4855], ["Al", "2a", 0.7508, 0, 0.414], ["N", "2a", 0.053, 0, 0.6809], ["N", "2a", 0.3036, 0, 0.2896], ["N", "2a", 0.5731, 0, 0.2669], ["N", "2a", 0.7878, 0, 0.784]], "starting_structure": "an ordered model of a disordered alloy, made by putting other elements into a structure from the Materials Project or the Crystallography Open Database and relaxing it with the learned potential PET-OMat"}, "defect_in_r²SCAN": {"supercell_vectors_Å": [[0.0, -9.812, 0.0], [9.133, 0.0, 5.029], [-8.634, -4.906, 5.067]], "the_16_nearest_atoms_from_the_guest_by_charge_Å": {"+3": [["N", 0.13, -1.3, 1.13], ["N", 0.13, 1.31, 1.13], ["N", -1.57, 0.01, -0.85], ["N", 1.29, 0.01, -1.26], ["Al", 3.15, 0.01, -0.44], ["Al", -1.38, -1.58, 2.43], ["Al", -1.2, 0.01, -2.98], ["Al", -1.38, 1.59, 2.43], ["Y", 0.06, -3.22, 0.02], ["Y", 0.06, 3.24, 0.02], ["Al", 1.96, -1.57, 2.08], ["Al", 1.96, 1.58, 2.08], ["Al", -2.76, -1.71, -0.47], ["Al", -2.76, 1.72, -0.47], ["N", 2.94, 0.01, 1.53], ["Al", 1.35, -1.7, -2.56]], "+2": [["N", 0.14, -1.33, 1.17], ["N", 0.14, 1.33, 1.16], ["N", -1.62, 0.0, -0.9], ["N", 1.3, 0.0, -1.34], ["Al", 3.12, 0.0, -0.47], ["Al", -1.37, -1.58, 2.41], ["Al", -1.37, 1.59, 2.41], ["Al", -1.23, 0.0, -2.95], ["Y", 0.05, -3.21, 0.01], ["Y", 0.05, 3.22, 0.01], ["Al", 1.92, -1.57, 2.06], ["Al", 1.92, 1.57, 2.06], ["Al", -2.74, -1.68, -0.5], ["Al", -2.74, 1.68, -0.5], ["N", 2.92, 0.0, 1.51], ["Al", 1.34, 1.67, -2.55]], "+1": [["N", 0.13, -1.38, 1.19], ["N", 0.13, 1.38, 1.19], ["N", 1.31, 0.0, -1.41], ["N", -1.68, 0.0, -0.97], ["Al", 3.08, 0.0, -0.51], ["Al", -1.36, 1.58, 2.41], ["Al", -1.35, -1.58, 2.41], ["Al", 1.87, -1.58, 2.04], ["Al", 1.87, 1.58, 2.05], ["Al", -1.28, 0.0, -2.94], ["Y", 0.03, 3.21, 0.0], ["Y", 0.03, -3.21, -0.01], ["Al", -2.75, 1.64, -0.53], ["Al", -2.75, -1.64, -0.53], ["N", 2.89, 0.0, 1.49], ["Al", 1.33, 1.64, -2.56]], "0": [["N", 0.12, -1.41, 1.3], ["N", 0.12, 1.42, 1.3], ["N", 1.34, 0.0, -1.48], ["N", -1.74, 0.0, -0.99], ["Al", 3.06, 0.0, -0.5], ["Al", -1.31, 0.0, -2.9], ["Y", 0.01, -3.19, 0.05], ["Al", 1.82, -1.56, 2.09], ["Y", 0.01, 3.19, 0.05], ["Al", 1.82, 1.57, 2.09], ["Al", -1.34, -1.57, 2.46], ["Al", -1.34, 1.57, 2.46], ["Al", -2.76, -1.62, -0.51], ["Al", -2.76, 1.63, -0.51], ["N", 2.87, 0.0, 1.52], ["Al", 1.33, 1.63, -2.55]], "-1": [["N", 0.16, -1.47, 1.4], ["N", -1.8, 0.01, -0.96], ["N", 0.16, 1.48, 1.4], ["N", 1.44, 0.01, -1.46], ["Al", -1.3, 0.01, -2.82], ["Al", 3.08, 0.01, -0.45], ["Y", 0.04, -3.15, 0.1], ["Y", 0.04, 3.17, 0.1], ["Al", -2.73, -1.61, -0.46], ["Al", -2.73, 1.63, -0.46], ["Al", -1.29, -1.58, 2.52], ["Al", 1.84, -1.57, 2.16], ["Al", 1.37, -1.61, -2.46], ["Al", -1.29, 1.59, 2.52], ["Al", 1.84, 1.58, 2.16], ["Al", 1.37, 1.63, -2.46]]}}}, "notes": {"on all the methods": ["Charges from +3 to −3 were calculated, in a supercell of 72 atoms whose images lie 9.8 Å apart. There, at one mean-value k-point, away from Γ, VASP relaxed 71 defect structures with PBEsol, and then, with r²SCAN, the best at each charge that the defect held. A relaxation stops, often at its first step in the second functional, once it is predicted to gain under 4 meV more in the first or 8 meV in the second (16 after its first step), and that gain is counted. One that runs out of steps may have up to 50 meV left. The size correction (after Kumagai and Oba) uses a static permittivity of 9.7 to 11.6 by axis. Of the structures in PBEsol, 20 began from random distortions, at charges of +3, +2, +1, 0 and −1. Where PBEsol left other forms near the best there, the lowest few were relaxed in r²SCAN too. Last, one in PBEsol began from the best structure of a nearby charge. That stage found no clearly lower state that is counted.", "Only the nearest neighbours are listed, so longer bonds may be left out.", "Every value leaves out spin–orbit coupling, which in r²SCAN hardly changes the host's gap.", "The host was relaxed with its symmetry kept. On a coarser k-mesh that both codes took, VASP's gap with the supercell's PAW files differs from our DFT code's in HSE06 by −0.021 eV (−0.6%), and in DD-RSH-CAM by −0.032 eV (−0.8%).", "DD-RSH-CAM's share of exact exchange comes from the electronic permittivity in r²SCAN, and wasn't made self-consistent. Fitted to the screening in the random-phase approximation on r²SCAN's bands, its inverse range is 1.39 Å⁻¹.", "The search can still miss a lower structure. In 91 settled defects of a random sample, twelve further random starting structures at each charge that they held lowered the least energy at some Fermi level by over 0.1 eV in 11, in r²SCAN's first supercell. The median of those falls was 0.4 eV (17% of the gap), and the largest 1.9 eV. Counting unstable charges too, 27 of 424 states fell by over 0.1 eV. This record's values include no such further random structures.", "To scale any error here, 0.1 eV is 2.7% of this crystal's gap in HSE06. The tests and other runs of ours that the methods' notes cite mostly used earlier builds of the programs."], "on r²SCAN": ["Its formation energy is below zero at every Fermi level, so either the crystal takes up this defect in bulk, or a competing phase that would limit it isn't listed.", "Aligned by the mean electrostatic potential, HSE06's valence-band top lies 0.67 eV below r²SCAN's, and its conduction-band bottom 0.05 eV above r²SCAN's, whose gap is 2.99 eV with the supercell's settings. Unless it is said below, a deep level stays put while those edges move, so its depth changes by that edge's shift.", "With r²SCAN, VASP also relaxed the states that are stable or nearly so in a larger supercell, of 144 atoms whose images lie 12.4 Å apart, and corrected them likewise. That changed their energies by −0.06 eV at +3, −0.06 eV at +2, −0.07 eV at +1, −0.08 eV at 0 and −0.11 eV at −1. The results include those changes, while the structures and the relaxation that follows a capture are the first cell's. Any other charge takes the change of the nearest one that was repeated. Counting from the valence-band top, the first cell alone gave (+3/+2) at 0.20 eV; (+2/+1) at 1.02 eV; (+1/0) at 2.58 eV; (0/−1) at 3.43 eV.", "At a charge of +3, it has 4 N at 1.73 to 1.81 Å, where Y had 4 N at 2.12 to 2.21 Å. At a charge of +2, with one unpaired electron and 83% of the atoms' spin on one Cr, it has 4 N at 1.78 to 1.87 Å, where Y had 4 N at 2.12 to 2.21 Å. At a charge of +1, with two unpaired electrons and 92% of the atoms' spin on one Cr, it has 4 N at 1.83 to 1.94 Å, where Y had 4 N at 2.12 to 2.21 Å. At a charge of 0, with three unpaired electrons and 95% of the atoms' spin on one Cr, it has 4 N at 1.92 to 2.00 Å, where Y had 4 N at 2.12 to 2.21 Å. At a charge of −1, with four unpaired electrons and 92% of the atoms' spin on one Cr, it has 4 N at 2.04 Å, where Y had 4 N at 2.12 to 2.21 Å.", "These energies put the crystal 276 meV per atom above its competing phases of other formulas, so it is taken as level with them, which narrows the chemical potentials' range or fixes them.", "At a charge of 0 the defect can capture a hole from the valence-band top, which frees 2.56 eV. The atoms then move, by 1.1 amu^½ Å in mass-weighted distance, and give 0.70 eV to phonons, so the emission peaks at 1.85 eV. Of that relaxation, 0.20 eV is the correction for the cell's size, mostly for the ions' polarisation beyond it. The motion and its forces are only those within the cell. By the forces that set off that motion, the phonons' mean energy is 79 meV, and so the Huang–Rhys factor is 8.9. That makes the band 0.56 eV wide at half its height in the cold, and 0.58 eV at 300 K. The two states' parabolas cross 1.2 eV up, which is the classical barrier to capture without light. Any error in HSE06's gap passes into these energies. Stiff modes rule the phonons' mean energy, so the Huang–Rhys factor is a lower bound. This isn't the light of a transition within Cr's own d or f shells, which wasn't calculated. The hole is taken from its band's edge, though by this method it first traps itself in this crystal, by perhaps 0.18 eV, which would lower the zero-phonon line by as much. In our tests of an earlier version of this method in GaN, emission peaks were 0.15 to 0.9 eV too low, or 4 to 26% of its gap.", "At a charge of +1 at least one starting structure didn't settle, or moved atoms too far out for this cell, and is left out. Where Cr has a partly filled d or f shell, its levels are less sure, since r²SCAN misplaces such a shell. That near the valence-band top, and at so high a charge, (+3/+2) may not lie in the gap at all, given the error of the correction for the cell's size.", "With the Fermi level at the valence-band top, the formation energy is 12.06 eV at a charge of −3. By these runs that charge is never stable, and in a larger cell the defect may not keep it.", "N₂ is taken as no richer than at 1000 K and 1 bar, and all else is at 0 K. No growth is in equilibrium with so unstable a crystal. ", "The size correction reaches 1.7 eV in the first supercell, so the energy at a charge of +3 is less sure. The level (+3/+2) lies inside r²SCAN's own valence band, and would leave the gap if it moved with that edge to HSE06's. By this method, the last hole at a charge of +3 is bound hardly more deeply, if at all, than one that traps itself in the perfect crystal, which gains perhaps 0.18 eV with its self-interaction avoided. So it may belong or pass to the host, and that charge may not be stable. HSE06 often makes so wide a gap too narrow, by a few tenths of an eV or, in the widest, by over 2 eV, so levels may lie further from one edge or both than is given, and one just inside the true gap may be missed. The edges' error also passes into the formation energies of charged states, and of those with a shallow or localised carrier.", "The chemical potentials rest on energies at 0 K in r²SCAN, by our DFT code, of the elements, the host and any competing phases, each relaxed within its symmetry and searched for lower magnetic states in small cells. Those phases were picked from lists of known and predicted crystals by earlier calculations and learned potentials' estimates, so one may have been missed. Unmeasured cells that seem to be only the host with a little of the guest weren't counted.", "The formation energy depends only on the difference between the two chemical potentials, and other pairs may give the same."], "on HSE06": ["Our DFT code then relaxed the perfect cell and seven of the defect's structures in HSE06, on the same lattice. The perfect cell's atoms moved by up to 0.01 Å, which gained 0.02 eV, and the defect's structures were given the same moves beforehand. The valence-band top and the gap of 3.73 eV are HSE06's by our DFT code for the crystal's own cell, whose atoms were relaxed likewise, but on a k-mesh and with its symmetry kept. That widened the gap by 0.02 eV.", "At each structure's end our DFT code searched for a lower electronic state, with the net spin free. The atoms were held in that search, so it can miss a state that is lower only once they have moved. For the states that count it found none more than 0.03 eV lower.", "With r²SCAN, VASP also relaxed the states that are stable or nearly so in a larger supercell, of 144 atoms whose images lie 12.4 Å apart, and corrected them likewise. That changed their energies by −0.06 eV at +3, −0.06 eV at +2, −0.07 eV at +1, −0.08 eV at 0 and −0.11 eV at −1. HSE06 wasn't run in that cell, and its energies at those charges are given the same changes. Any other charge takes the change of the nearest one that was repeated.", "As the Fermi level rises through the gap, the defect's charge goes from +2 to +1, then 0, then −1. (+2/+1) lies 0.58 eV above the valence-band top and 3.15 eV below the conduction-band bottom. (+1/0) lies 2.20 eV above the valence-band top and 1.53 eV below the conduction-band bottom. (0/−1) lies 3.19 eV above the valence-band top and 0.54 eV below the conduction-band bottom.", "Counting from the valence-band top, the study from r²SCAN's energies, in HSE06's gap of 3.71 eV on r²SCAN's structure, has (+3/+2) at 0.20 eV; (+2/+1) at 1.02 eV; (+1/0) at 2.56 eV; (0/−1) at 3.40 eV.", "At a charge of +2, with one unpaired electron and 88% of the atoms' spin on one Cr, it has 4 N at 1.76 to 1.85 Å, where Y had 4 N at 2.12 to 2.21 Å. At a charge of +1, with two unpaired electrons and 94% of the atoms' spin on one Cr, it has 4 N at 1.81 to 1.93 Å, where Y had 4 N at 2.12 to 2.21 Å. At a charge of 0, with three unpaired electrons and 89% of the atoms' spin on one Cr, it has 4 N at 1.92 to 2.00 Å, where Y had 4 N at 2.12 to 2.21 Å. At a charge of −1, with four unpaired electrons and 84% of the atoms' spin on one Cr, it has 4 N at 2.06 Å, where Y had 4 N at 2.12 to 2.21 Å.", "The defect's own relaxation in HSE06 gained 0.04 eV at +3, 0.02 eV at +2, 0.01 eV at +1, 0.01 eV at 0, 0.02 eV at −1, 0.03 eV at −2 and 0.03 eV at −3.", "At a charge of 0 the defect can capture a hole from the valence-band top, which frees 2.20 eV. The atoms then move, by 1.4 amu^½ Å in mass-weighted distance, and give 0.81 eV to phonons, so the emission peaks at 1.39 eV. Of that relaxation, 0.21 eV is the correction for the cell's size, mostly for the ions' polarisation beyond it. The motion and its forces are only those within the cell. By the forces that set off that motion, the phonons' mean energy is 81 meV, and so the Huang–Rhys factor is 10. That makes the band 0.60 eV wide at half its height in the cold, and 0.63 eV at 300 K. The two states' parabolas cross 0.59 eV up, which is the classical barrier to capture without light. Any error in HSE06's gap passes into these energies. Stiff modes rule the phonons' mean energy, so the Huang–Rhys factor is a lower bound. This isn't the light of a transition within Cr's own d or f shells, which wasn't calculated. This hybrid's light, as it's calculated here, wasn't checked against measurement.", "At a charge of +1 at least one starting structure didn't settle, or moved atoms too far out for this cell, and is left out. Where Cr has a partly filled d or f shell, its levels are less sure, since its starting structures and spins come from semilocal functionals, and a hybrid too can misplace such a shell.", "HSE06 often makes so wide a gap too narrow, by a few tenths of an eV or, in the widest, by over 2 eV, so levels may lie further from one edge or both than is given, and one just inside the true gap may be missed."], "on DD-RSH-CAM": ["Our DFT code then relaxed the perfect cell and seven of the defect's structures in DD-RSH-CAM, on the same lattice. The perfect cell's atoms moved by up to 0.01 Å, which gained 0.03 eV, and the defect's structures were given the same moves beforehand. The valence-band top and the gap of 4.26 eV are DD-RSH-CAM's by our DFT code for the crystal's own cell, whose atoms were relaxed likewise, but on a k-mesh and with its symmetry kept. That widened the gap by 0.04 eV. DD-RSH-CAM's share of exact exchange falls from 100% at short range to 20% at long range, which is the inverse of the crystal's electronic permittivity, and is half way between at 0.3 Å.", "At each structure's end our DFT code searched for a lower electronic state, with the net spin free. The atoms were held in that search, so it can miss a state that is lower only once they have moved. For the states that count it found none more than 0.03 eV lower.", "With r²SCAN, VASP also relaxed the states that are stable or nearly so in a larger supercell, of 144 atoms whose images lie 12.4 Å apart, and corrected them likewise. That changed their energies by −0.06 eV at +3, −0.06 eV at +2, −0.07 eV at +1, −0.08 eV at 0 and −0.11 eV at −1. DD-RSH-CAM wasn't run in that cell, and its energies at those charges are given the same changes. Any other charge takes the change of the nearest one that was repeated.", "As the Fermi level rises through the gap, the defect's charge goes from +2 to +1, then 0, then −1. (+2/+1) lies 0.29 eV above the valence-band top and 3.97 eV below the conduction-band bottom. (+1/0) lies 2.17 eV above the valence-band top and 2.09 eV below the conduction-band bottom. (0/−1) lies 3.48 eV above the valence-band top and 0.78 eV below the conduction-band bottom.", "Counting from the valence-band top, the study from r²SCAN's energies, in HSE06's gap of 3.7 eV, has (+3/+2) at 0.20 eV; (+2/+1) at 1.02 eV; (+1/0) at 2.56 eV; (0/−1) at 3.40 eV. That puts (+3/+2) 3.51 eV, (+2/+1) 2.69 eV, (+1/0) 1.15 eV and (0/−1) 0.31 eV below HSE06's conduction-band bottom.", "At a charge of +2, with one unpaired electron and 80% of the atoms' spin on one Cr, it has 4 N at 1.75 to 1.84 Å, where Y had 4 N at 2.12 to 2.21 Å. At a charge of +1, with two unpaired electrons and 92% of the atoms' spin on one Cr, it has 4 N at 1.81 to 1.92 Å, where Y had 4 N at 2.12 to 2.21 Å. At a charge of 0, with three unpaired electrons and 92% of the atoms' spin on one Cr, it has 4 N at 1.93 to 2.02 Å, where Y had 4 N at 2.12 to 2.21 Å. At a charge of −1, with four unpaired electrons and 87% of the atoms' spin on one Cr, it has 4 N at 2.07 Å, where Y had 4 N at 2.12 to 2.21 Å.", "The defect's own relaxation in DD-RSH-CAM gained 0.11 eV at +3, 0.03 eV at +2, 0.02 eV at +1, 0.02 eV at 0, 0.06 eV at −1, 0.08 eV at −2 and 0.10 eV at −3.", "At a charge of 0 the defect can capture a hole from the valence-band top, which frees 2.17 eV. The atoms then move, by 1.3 amu^½ Å in mass-weighted distance, and give 0.93 eV to phonons, so the emission peaks at 1.24 eV. Of that relaxation, 0.22 eV is the correction for the cell's size, mostly for the ions' polarisation beyond it. The motion and its forces are only those within the cell. By the forces that set off that motion, the phonons' mean energy is 80 meV, and so the Huang–Rhys factor is 12. That makes the band 0.64 eV wide at half its height in the cold, and 0.67 eV at 300 K. The two states' parabolas cross 0.41 eV up, which is the classical barrier to capture without light. Any error in DD-RSH-CAM's gap passes into these energies. Stiff modes rule the phonons' mean energy, so the Huang–Rhys factor is a lower bound. This isn't the light of a transition within Cr's own d or f shells, which wasn't calculated. This hybrid's light, as it's calculated here, wasn't checked against measurement.", "At a charge of +1 at least one starting structure didn't settle, or moved atoms too far out for this cell, and is left out. Where Cr has a partly filled d or f shell, its levels are less sure, since its starting structures and spins come from semilocal functionals, and a hybrid too can misplace such a shell. That near the valence-band top, and at so high a charge, (+2/+1) may not lie in the gap at all, given the error of the correction for the cell's size."]}, "run_times": ["HSE06 single point, with a search for lower states, in our DFT code, 2 runs (72 atoms): 175 to 277 s each on 8 vCPUs (AMD EPYC).", "HSE06 relaxation, with a search for lower states, in our DFT code, 8 runs (72 atoms): 117 to 1,357 s each on 8 vCPUs (AMD EPYC, Intel Xeon).", "HSE06 band edges of the host in our DFT code (8 atoms): 15 s on 16 vCPUs (AMD EPYC).", "HSE06 relaxation of the host's own cell in our DFT code (8 atoms): 34 s on 8 vCPUs (AMD EPYC).", "HSE06 band edges of the host in our DFT code (8 atoms): 35 s on 8 vCPUs (Intel Xeon).", "DD-RSH-CAM single point, with a search for lower states, in our DFT code, 2 runs (72 atoms): 261 to 731 s each on 8 vCPUs (AMD EPYC, Intel Xeon).", "DD-RSH-CAM relaxation, with a search for lower states, in our DFT code, 8 runs (72 atoms): 179 to 3,908 s each on 8 vCPUs (AMD EPYC, Intel Xeon).", "DD-RSH-CAM band edges of the host in our DFT code (8 atoms): 25 s on 16 vCPUs (AMD EPYC).", "DD-RSH-CAM relaxation of the host's own cell in our DFT code (8 atoms): 42 s on 8 vCPUs (AMD EPYC).", "DD-RSH-CAM band edges of the host in our DFT code (8 atoms): 39 s on 8 vCPUs (AMD EPYC).", "HSE06 single point of a reference in our DFT code, 2 runs (2 atoms): 66 to 151 s each on 8 vCPUs (Intel Xeon).", "r²SCAN single point, with a search for lower states, in our DFT code, 6 runs (72 atoms): 29 to 143 s each on 8 vCPUs (AMD EPYC, Intel Xeon).", "r²SCAN single point of a reference in our DFT code, 2 runs (2 atoms): 10 to 21 s each on 8 vCPUs (Intel Xeon).", "G₀W₀ of the host in our DFT code (8 atoms): 34 s on 16 vCPUs (Intel Xeon).", "G₀W₀ of a doped supercell in our DFT code (72 atoms): 43 s on 16 vCPUs (AMD EPYC)."]}